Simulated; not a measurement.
{"material": "amorphous SiO₂/largely crystalline HfO₂ with an oxide layer of 75% Zr and 25% B", "family": "dipole layers between amorphous silica and largely crystalline hafnia", "design": {"dopant": "B", "codopant": "Zr", "share": 75}, "added_cations_1e14_per_cm2": {"B": 1.81, "Zr": 5.44}, "method": "Learned potentials made this structure. NEP89 quenched the two films, and PET-MAD relaxed them, and then, with every mass set to 25 u, melted the middle of the stack at 5000 K, held it at 3200 K for 4.5 ps, cooled it to 1400 K in 9 ps and then to 100 K, and relaxed it. r²SCAN at 500 eV (PAW, Γ point, dipole correction) then relaxed it for up to 12 steps, towards 0.12 eV/Å. Atoms tagged 0 stayed where the potentials put them, and those tagged 2 moved as one body. The undoped stacks' and crystalline oxides' values were calculated beforehand in the DFT code, with the same PAW files. A threshold shift is the vacuum step of a blank, which is the same stack with a layer of HfO₂, less this stack's.", "check_against_measurements": "This method missed its check: for six elements, differences between mean shifts were 0.32 V off, where 0.25 was allowed and predicting no change gives 0.44. That supports a large change's direction, and not its size. The other quantities are unchecked. No measured shift was compared for B. No measured shift was compared for Zr.", "limits": "There is no silicon channel, gate metal or fixed charge, and the layer was put at the interface by hand. The potentials have no explicit long-range electrostatics. PET-MAD's energies favour large dipoles more than r²SCAN's do, so it probably exaggerates differences between layers. The slab's free faces can set its gap. The melt's height is fixed by an assumed volume for each oxide, which the added thickness mostly repeats.", "note": "This is one small glass. Its step scatters from glass to glass by 0.6 to 1.2 V, depending on the layer, so only the mean of many is a prediction. A state's shares are as the DFT code divides it among the atoms, and another division would give other shares.", "zero_of_the_shifts": "The blank only adds HfO₂ to HfO₂, which should shift nothing, yet its vacuum step lies 0.26 ± 0.05 V from that of the stack with no layer, for an unknown cause. So the zero of these shifts is unsure by about that much, and those from the blank were mostly more negative than the measured ones. This layer's mean shift is negative from the blank and positive from the stack with no layer, so the calculation doesn't show which way it moves a threshold.", "threshold_shift_of_all_cells_V": {"mean": -0.106, "standard_error": 0.074, "cells": 128, "mean_from_the_stack_with_no_layer": 0.158}, "r2SCAN": {"vacuum_step_hafnia_less_silica_eV": -1.419, "slab_gap_eV": 4.231, "highest_filled_state_shares": {"O": 0.96, "Si": 0.01, "Hf": 0.02, "Zr": 0.01, "B": 0.0}, "lowest_empty_state_shares": {"O": 0.4, "Si": 0.0, "Hf": 0.31, "Zr": 0.28, "B": 0.0}, "threshold_shift_V": 0.443, "largest_force_left_eV_per_angstrom": 0.072, "dopants": {"B": {"effective_coordination_number": 2.95, "oxygen_bond_angstrom": 1.363, "share_of_its_oxygens_on_Si": 0.67, "share_of_its_oxygens_on_Hf": 0.0}, "Zr": {"effective_coordination_number": 5.29, "oxygen_bond_angstrom": 2.087, "share_of_its_oxygens_on_Si": 0.2, "share_of_its_oxygens_on_Hf": 0.64}}, "Si_O_Si_bridges": 43, "oxygens_on_one_Si": 10, "O_O_bonds": 0}, "structure_from_the_learned_potentials": {"cell_angstrom": [10.5, 10.5, 29.0], "elements": "O O O O O O Si O Si Si Si O O O O O Si Si Si O O O O O O Si Si Si O O O Si O O O O Si O O O O Si O O O O Si Si O O Si Si O O Si O O O O O Si Si Si Si O O O Si O O O Si O O Hf O O Hf O Hf O O O Hf O Hf O O O O Hf O Hf Hf Hf Hf O O O O O O Hf O O O Hf O Hf O O O O Hf O O Hf Hf O O O Hf O O Hf O Hf O O O Hf Hf O O O Hf Hf O O O O Hf O O O O O O Zr O B O O O Zr O O O Zr Zr Zr Zr O O B O O", "tags": "10111001101101000101001001100010000101111001000010001111001111100101010121112212222122111221211121121122211112112222121221122112211122122111222111111111111111111111111", "positions_angstrom": [[8.015, 2.784, 9.537], [5.072, 6.774, 6.441], [4.912, 6.623, 9.98], [7.557, 4.33, 11.411], [0.226, 8.579, 11.997], [7.881, 7.636, 6.104], [1.552, 8.604, 6.446], [7.084, 7.554, 10.902], [4.108, 5.223, 9.772], [4.148, 9.952, 6.279], [6.956, 0.607, 11.548], [2.674, 4.942, 10.49], [2.979, 3.093, 6.348], [2.134, 2.416, 11.121], [3.766, 5.393, 8.171], [9.77, 1.144, 8.536], [4.413, 2.364, 6.58], [6.489, 8.214, 12.27], [8.202, 1.289, 8.939], [5.065, 4.084, 10.456], [1.189, 4.68, 7.93], [5.832, 3.13, 6.272], [2.123, 10.446, 12.082], [2.469, 7.542, 7.311], [9.342, 5.638, 5.383], [1.031, 7.172, 11.596], [3.08, 1.199, 11.664], [9.357, 4.074, 5.829], [6.7, 7.83, 8.295], [0.802, 9.751, 7.31], [0.832, 6.699, 10.048], [0.252, 5.694, 8.791], [4.373, 0.968, 5.731], [9.897, 6.681, 7.791], [2.63, 5.498, 5.848], [7.204, 5.472, 9.168], [3.447, 0.871, 8.733], [6.156, 1.985, 11.449], [0.697, 9.878, 9.892], [5.63, 3.942, 13.155], [0.084, 6.371, 12.758], [7.42, 2.819, 6.552], [1.883, 1.278, 8.55], [0.469, 4.228, 11.894], [0.444, 3.66, 5.742], [4.423, 2.023, 8.168], [1.805, 4.212, 6.473], [0.62, 0.262, 8.549], [6.124, 9.776, 11.93], [3.784, 10.035, 7.871], [9.432, 7.019, 6.25], [6.34, 7.835, 6.718], [8.853, 3.558, 17.837], [9.686, 4.807, 9.633], [6.477, 6.865, 9.584], [2.525, 7.46, 12.162], [8.34, 2.939, 5.143], [7.462, 1.465, 7.485], [5.109, 7.552, 12.805], [3.822, 0.668, 10.303], [2.042, 3.94, 11.618], [8.161, 4.349, 9.876], [3.612, 7.742, 13.428], [3.541, 6.37, 6.896], [8.438, 3.956, 7.228], [7.65, 0.285, 10.071], [2.795, 9.296, 5.574], [6.106, 3.603, 11.65], [5.598, 9.187, 6.154], [10.082, 0.635, 11.939], [0.24, 7.899, 5.707], [0.695, 10.072, 11.483], [7.732, 3.034, 21.838], [0.935, 3.004, 18.117], [2.511, 6.194, 19.768], [4.203, 1.699, 15.632], [7.732, 10.035, 21.839], [3.893, 1.28, 22.336], [5.533, 8.209, 16.293], [1.228, 6.529, 23.431], [7.776, 1.282, 23.796], [10.26, 6.531, 22.037], [10.259, 3.031, 22.039], [7.892, 3.137, 19.56], [2.523, 4.78, 23.807], [1.228, 3.029, 23.431], [0.278, 4.998, 16.4], [3.019, 8.128, 16.838], [8.894, 1.41, 20.112], [7.775, 4.782, 23.794], [6.483, 3.029, 23.425], [0.917, 9.07, 18.83], [9.146, 4.78, 22.323], [2.108, 2.706, 19.817], [7.25, 9.029, 16.948], [4.619, 7.822, 18.057], [0.082, 1.28, 23.851], [3.819, 4.735, 20.23], [3.233, 6.582, 14.499], [5.336, 1.279, 23.857], [4.508, 9.817, 18.22], [3.425, 2.927, 18.288], [1.229, 10.029, 23.431], [0.081, 4.781, 23.853], [2.482, 6.533, 21.85], [3.778, 5.922, 17.999], [10.409, 4.799, 18.408], [6.267, 0.124, 16.282], [4.953, 4.214, 18.398], [10.258, 10.029, 22.04], [1.074, 0.92, 19.765], [3.56, 1.231, 20.234], [5.006, 10.03, 22.044], [6.482, 6.529, 23.424], [2.523, 1.283, 23.808], [5.335, 8.279, 23.856], [4.052, 3.339, 14.17], [9.146, 1.28, 22.324], [1.212, 4.662, 20.006], [2.481, 3.034, 21.848], [7.733, 6.534, 21.838], [7.867, 6.626, 19.708], [9.155, 6.559, 18.165], [2.523, 8.282, 23.805], [3.895, 8.279, 22.334], [5.412, 4.0, 16.471], [10.351, 8.0, 17.39], [5.335, 4.78, 23.856], [7.775, 8.281, 23.793], [9.028, 4.82, 20.163], [2.735, 10.137, 19.25], [9.891, 10.157, 19.675], [0.081, 8.278, 23.853], [5.006, 3.03, 22.044], [3.846, 1.723, 12.964], [6.483, 10.028, 23.426], [9.146, 8.28, 22.323], [1.234, 6.52, 18.167], [6.304, 2.492, 18.499], [6.669, 7.883, 18.626], [5.007, 6.529, 22.042], [3.893, 4.779, 22.335], [2.481, 10.036, 21.849], [3.471, 8.099, 19.918], [0.555, 2.181, 15.453], [8.66, 8.102, 15.924], [9.637, 4.503, 13.874], [7.956, 0.789, 12.827], [9.626, 3.464, 15.597], [9.028, 9.68, 17.919], [9.223, 0.349, 12.973], [0.629, 7.592, 15.566], [7.85, 2.542, 15.452], [2.804, 4.128, 15.727], [4.058, 9.95, 16.042], [2.764, 4.22, 13.008], [2.478, 0.368, 17.211], [6.588, 5.008, 19.382], [9.554, 8.087, 14.081], [2.181, 2.342, 16.626], [2.226, 6.179, 16.125], [6.264, 2.172, 16.444], [9.63, 10.045, 14.004], [7.747, 8.029, 13.288], [10.372, 4.965, 12.867], [3.582, 9.164, 14.247], [9.074, 8.306, 20.258]]}, "structure_after_r2SCAN": {"cell_angstrom": [10.5, 10.5, 29.0], "elements": "O O O O O O Si O Si Si Si O O O O O Si Si Si O O O O O O Si Si Si O O O Si O O O O Si O O O O Si O O O O Si Si O O Si Si O O Si O O O O O Si Si Si Si O O O Si O O O Si O O Hf O O Hf O Hf O O O Hf O Hf O O O O Hf O Hf Hf Hf Hf O O O O O O Hf O O O Hf O Hf O O O O Hf O O Hf Hf O O O Hf O O Hf O Hf O O O Hf Hf O O O Hf Hf O O O O Hf O O O O O O Zr O B O O O Zr O O O Zr Zr Zr Zr O O B O O", "tags": "10111001101101000101001001100010000101111001000010001111001111100101010121112212222122111221211121121122211112112222121221122112211122122111222111111111111111111111111", "positions_angstrom": [[8.04, 2.778, 9.532], [5.072, 6.774, 6.441], [4.934, 6.559, 9.981], [7.547, 4.346, 11.358], [0.303, 8.485, 11.953], [7.881, 7.636, 6.104], [1.552, 8.604, 6.446], [7.142, 7.491, 10.831], [4.133, 5.16, 9.753], [4.148, 9.952, 6.279], [6.965, 0.51, 11.516], [2.707, 4.846, 10.465], [2.979, 3.093, 6.348], [2.187, 2.293, 11.074], [3.766, 5.393, 8.171], [9.77, 1.144, 8.536], [4.413, 2.364, 6.58], [6.496, 8.132, 12.179], [8.202, 1.289, 8.939], [5.091, 3.994, 10.385], [1.189, 4.68, 7.93], [5.832, 3.13, 6.272], [2.186, 10.352, 12.059], [2.469, 7.542, 7.311], [9.342, 5.638, 5.383], [1.08, 7.082, 11.52], [3.146, 1.098, 11.632], [9.357, 4.074, 5.829], [6.7, 7.83, 8.295], [0.802, 9.751, 7.31], [0.908, 6.677, 9.967], [0.252, 5.694, 8.791], [4.373, 0.968, 5.731], [9.897, 6.681, 7.791], [2.63, 5.498, 5.848], [7.185, 5.429, 9.078], [3.447, 0.871, 8.733], [6.248, 1.935, 11.447], [0.704, 9.869, 9.885], [5.639, 3.907, 13.087], [0.083, 6.233, 12.585], [7.42, 2.819, 6.552], [1.883, 1.278, 8.55], [0.502, 4.069, 11.781], [0.444, 3.66, 5.742], [4.423, 2.023, 8.168], [1.805, 4.212, 6.473], [0.62, 0.262, 8.549], [6.087, 9.684, 11.841], [3.784, 10.035, 7.871], [9.432, 7.019, 6.25], [6.34, 7.835, 6.718], [8.781, 3.167, 17.547], [9.672, 4.844, 9.647], [6.482, 6.817, 9.539], [2.574, 7.279, 12.075], [8.34, 2.939, 5.143], [7.462, 1.465, 7.485], [5.156, 7.393, 12.698], [3.879, 0.589, 10.267], [2.088, 3.812, 11.57], [8.154, 4.35, 9.833], [3.661, 7.514, 13.324], [3.541, 6.37, 6.896], [8.438, 3.956, 7.228], [7.669, 0.245, 10.039], [2.795, 9.296, 5.574], [6.13, 3.555, 11.6], [5.598, 9.187, 6.154], [10.137, 0.53, 12.011], [0.24, 7.899, 5.707], [0.745, 10.005, 11.479], [7.644, 2.625, 21.533], [0.841, 2.576, 17.826], [2.459, 5.805, 19.48], [4.164, 1.388, 15.466], [7.643, 9.626, 21.534], [3.805, 0.871, 22.03], [5.461, 7.901, 16.041], [1.14, 6.12, 23.126], [7.688, 0.873, 23.491], [10.172, 6.122, 21.732], [10.171, 2.622, 21.734], [7.807, 2.748, 19.263], [2.435, 4.371, 23.502], [1.14, 2.62, 23.126], [0.214, 4.664, 16.147], [2.962, 7.827, 16.665], [8.799, 1.023, 19.801], [7.687, 4.373, 23.489], [6.394, 2.62, 23.12], [0.841, 8.677, 18.605], [9.057, 4.371, 22.018], [2.03, 2.302, 19.521], [7.207, 8.654, 16.667], [4.585, 7.48, 17.812], [-0.006, 0.871, 23.546], [3.773, 4.354, 19.922], [3.329, 6.315, 14.364], [5.248, 0.87, 23.552], [4.471, 9.47, 18.011], [3.346, 2.578, 18.009], [1.14, 9.62, 23.126], [-0.007, 4.372, 23.548], [2.394, 6.124, 21.544], [3.737, 5.581, 17.703], [10.34, 4.396, 18.13], [6.252, -0.211, 16.038], [4.87, 3.845, 18.076], [10.17, 9.62, 21.735], [0.988, 0.532, 19.514], [3.482, 0.844, 19.933], [4.918, 9.621, 21.739], [6.394, 6.12, 23.119], [2.435, 0.874, 23.503], [5.247, 7.87, 23.551], [4.114, 3.22, 14.129], [9.058, 0.871, 22.018], [1.16, 4.267, 19.704], [2.392, 2.625, 21.543], [7.645, 6.125, 21.533], [7.795, 6.222, 19.409], [9.092, 6.132, 17.897], [2.435, 7.873, 23.5], [3.807, 7.87, 22.029], [5.349, 3.648, 16.111], [10.278, 7.608, 17.176], [5.247, 4.37, 23.551], [7.686, 7.872, 23.488], [8.955, 4.407, 19.87], [2.652, 9.738, 18.992], [9.812, 9.775, 19.41], [-0.007, 7.87, 23.548], [4.918, 2.621, 21.739], [3.964, 1.623, 12.886], [6.394, 9.62, 23.12], [9.058, 7.871, 22.018], [1.171, 6.155, 17.915], [6.214, 2.14, 18.184], [6.634, 7.5, 18.33], [4.919, 6.12, 21.737], [3.805, 4.37, 22.03], [2.392, 9.627, 21.544], [3.415, 7.706, 19.67], [0.522, 1.94, 15.078], [8.627, 7.669, 15.72], [9.535, 4.394, 13.643], [7.968, 0.556, 12.795], [9.566, 3.193, 15.265], [8.961, 9.301, 17.656], [9.242, 0.153, 12.987], [0.61, 7.285, 15.361], [7.824, 2.218, 15.122], [2.735, 3.86, 15.606], [4.038, 9.693, 15.875], [2.781, 4.068, 12.97], [2.406, 0.04, 16.995], [6.511, 4.617, 19.066], [9.566, 7.858, 13.926], [2.098, 1.99, 16.337], [2.202, 5.888, 15.921], [6.266, 1.814, 16.152], [9.632, 9.821, 14.001], [7.739, 7.954, 13.199], [10.346, 4.827, 12.685], [3.544, 8.938, 14.097], [9.004, 7.887, 19.956]]}, "run_times": ["melt and quench of 2 cells with the learned potential PET-MAD, 64 runs (167 atoms): 2,121 to 6,222 s each on 4 vCPUs (AMD EPYC, Intel Xeon).", "r²SCAN relaxation, 128 runs (167 atoms): 126 to 1,137 s each on 16 vCPUs (AMD EPYC, Intel Xeon).", "HSE06 single point, 4 runs (167 atoms): 639 to 1,405 s each on 16 vCPUs (AMD EPYC, Intel Xeon)."]}